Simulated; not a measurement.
{"material": "amorphous Ga₄₂Ge₃₀W₂₀In₈ oxide", "nominal_atomic_percent": {"Ga": 14.24, "Ge": 10.17, "In": 2.71, "O": 66.1, "W": 6.78}, "how_its_cells_were_made": "The learned potential PET-MAD-S 1.6 cooled 6 melts of about 102 atoms (starting temperature 3200 to 3600 K) at 70 to 79 K/ps, with its pressure corrected to DFT's, to 45% of their starting temperature, and then to 300 K in a few ps. VASP, in r²SCAN+rVV10 without spin, then relaxed each glass's atoms and volume at 0 K. Springs kept the hot anions from pairing. So fast a quench leaves more disorder than a real glass has, and the composition may really crystallise or unmix.", "cell": "Number 4 of 5. One cell's values scatter about the glass's.", "atoms_in_the_cell": {"Ga": 15, "Ge": 10, "In": 3, "O": 68, "W": 7}, "structure": {"method": "A learned potential's quench, last relaxed in r²SCAN+rVV10 by our DFT code.", "cubic_cell_side_angstrom": 11.756, "positions_angstrom": {"Ga": [[5.62, 10.28, 5.64], [1.38, 4.39, 8.3], [3.77, 0.2, 8.48], [5.83, 0.71, 3.08], [0.06, 3.36, 2.07], [2.88, 11.39, 5.57], [11.1, 1.24, 0.33], [10.84, 2.98, 4.77], [5.57, 7.79, 1.03], [10.29, 10.35, 0.57], [6.1, 7.15, 7.7], [2.7, 6.93, 8.86], [2.78, 7.77, 0.05], [10.55, 7.86, 10.42], [3.92, 4.92, 6.93]], "Ge": [[2.14, 4.05, 4.49], [2.8, 1.44, 3.05], [4.29, 9.02, 9.8], [0.96, 5.26, 11.37], [9.91, 11.71, 9.29], [11.4, 7.24, 7.58], [10.03, 4.38, 7.22], [3.92, 8.02, 6.04], [8.35, 6.43, 0.09], [7.68, 4.65, 9.34]], "In": [[11.71, 0.46, 3.53], [0.63, 1.46, 7.38], [11.25, 7.14, 1.62]], "O": [[6.63, 6.54, 0.42], [2.14, 0.04, 3.96], [0.91, 1.17, 11.07], [3.92, 7.09, 1.57], [11.38, 6.36, 11.17], [4.59, 10.37, 8.79], [0.82, 5.01, 1.36], [7.19, 0.13, 1.99], [1.61, 7.81, 1.49], [3.04, 5.06, 3.32], [0.9, 6.27, 8.34], [10.57, 2.24, 3.14], [2.92, 3.12, 11.73], [7.28, 1.93, 6.86], [8.75, 1.2, 8.82], [4.79, 7.53, 9.02], [2.06, 2.58, 8.5], [10.44, 8.09, 3.44], [4.81, 6.37, 6.39], [11.14, 11.61, 1.58], [4.26, 1.02, 2.26], [3.43, 0.98, 10.08], [11.62, 3.61, 7.49], [10.09, 6.11, 7.34], [9.36, 6.34, 1.49], [9.57, 3.86, 5.64], [2.39, 0.18, 7.22], [11.44, 10.39, 4.41], [2.67, 7.88, 7.22], [7.59, 8.21, 8.06], [0.49, 4.03, 3.94], [9.93, 10.36, 6.52], [2.57, 8.54, 10.01], [3.42, 7.63, 4.31], [5.64, 8.54, 6.27], [8.79, 7.66, 10.69], [3.75, 9.82, 5.53], [8.77, 10.1, 3.89], [6.62, 5.48, 8.29], [10.03, 0.0, 11.06], [2.42, 6.17, 10.92], [11.16, 8.86, 0.14], [4.92, 3.47, 6.4], [11.56, 8.05, 6.01], [11.44, 0.21, 8.63], [6.15, 10.83, 3.97], [6.71, 3.11, 9.7], [0.97, 3.96, 10.18], [8.35, 4.92, 10.89], [4.69, 0.41, 5.69], [3.16, 5.1, 8.56], [7.11, 10.75, 6.75], [6.54, 0.38, 10.16], [1.35, 1.87, 2.22], [0.93, 6.73, 3.54], [8.94, 3.85, 8.44], [0.06, 1.54, 5.43], [4.55, 8.84, 11.56], [8.95, 10.28, 8.97], [10.96, 8.42, 8.74], [10.93, 2.97, 0.53], [5.26, 1.25, 7.98], [8.79, 8.39, 5.83], [3.08, 2.57, 4.39], [6.25, 2.04, 4.3], [2.27, 4.61, 6.12], [6.41, 8.82, 2.3], [8.64, 9.85, 1.17]], "W": [[6.93, 1.49, 8.95], [8.42, 9.62, 7.29], [2.18, 2.25, 10.45], [7.58, 10.18, 2.58], [2.57, 6.81, 2.97], [5.72, 1.95, 6.02], [10.38, 9.03, 4.94]]}}, "density": {"method": "The volume that VASP's r²SCAN+rVV10 gave after the learned potential's quench.", "known_error": "It was 4% from the measured density (root mean square) in 45 oxide glasses and dense films.", "g_per_cm3": 4.59}, "thermal_conductivity": {"method": "Calculated by the harmonic theory of Allen and Feldman, in r²SCAN+rVV10 without spin, by our plane-wave PAW DFT code. That relaxed the cell's atoms again at its volume, to 0.003 eV/Å, and found its force constants by perturbation theory, at 500 eV and Γ. They were interpolated to 4×4×4 wavevectors, with the long-ranged forces of the Born charges. A mode's diffusivity sums its couplings to the others by the heat flux, and we gave that sum's delta function a Gaussian's standard deviation of 1 meV, which is four spacings of the lower half of the modes. The modes have Bose–Einstein statistics, and the structure is frozen at every temperature. Anharmonicity, the long free paths of sound waves, any electrons' heat and a film's interfaces are left out.", "known_error": "It usually reads low, and it failed its check on films. For about 55 bulk oxide glasses at room temperature, it gave a median 0.8 of the measured value, and 0.65 to 1.1 for eight in ten. About a quarter of those were measured as diffusivities, which we multiplied by our own heat capacities. For 19 oxide and nitride films the median was 0.8 too, but that range was 0.5 to 1.6, and it predicted the changes between one laboratory's films no better than assuming none. In–Zn and In–Ga–Zn oxides read 0.45 to 0.75, and no oxide of Hf or Zr could be checked. Other temperatures are nearly unchecked, and the cold values can be much lower still, as Si₃N₄'s was at 100 K.", "at_300_k_w_per_m_k": 0.492, "along_x_y_and_z_at_300_k_w_per_m_k": [0.427, 0.511, 0.538], "by_temperature_w_per_m_k": {"100 K": 0.304, "150 K": 0.382, "200 K": 0.431, "250 K": 0.466, "300 K": 0.492, "400 K": 0.527, "500 K": 0.548, "600 K": 0.561}}, "dielectric_response": {"method": "Perturbation theory in r²SCAN+rVV10 by our DFT code, on a shifted 2×2×2 mesh, with the ions' part from the harmonic modes at Γ. One soft mode can dominate that part in a cell.", "known_error": "These weren't themselves checked against measurements. In 356 oxide cells both constants were a median 2% above those of a method in VASP, whose static constant erred by about 25% against measured oxides. That one was 1.6 to 1.8 times too high for five of nine films with much La or Zr, and only 0.4 to 0.6 of the four highest measured constants, those of Nb₂O₅, SrTa₂O₆, LaLuO₃ and a bismuth borate.", "electronic_dielectric_constant": 3.02, "static_dielectric_constant": 7.33, "mean_born_charges_e": {"Ga": 2.94, "Ge": 3.38, "In": 3.3, "O": -1.79, "W": 4.85}}, "notes_on_the_results": {"remarks": ["One melt gave no relaxation. The relaxation stalled."]}, "run_times": ["r²SCAN+rVV10 relaxation, perturbation theory with a field and Allen–Feldman sums in our DFT code (103 atoms): 634 s on 16 vCPUs (AMD EPYC)."]}